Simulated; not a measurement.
{"formula": "MgRuSi", "space_group": "P4/nmm", "property": "relaxed structure and formation energy", "method": {"name": "r²SCAN", "program": "dft", "known_error": "On alloys and other crystals with few anions or none in our tests, it missed measured formation enthalpies by 0.05 eV per atom and volumes by 1.5% on average. Its competing phases and elements may have used any of our builds. Put on one zero, their energies agreed within 0.13 meV per atom in nine of ten, but about one magnetic run in fifty ended in another state."}, "notes": ["A learned potential took the relaxation's first steps, and DFT finished it. No distortion of lower symmetry was looked for, except any that an order of spins or orbitals brings, so the crystal may be unstable against one.", "The hull is built from a list of measured and predicted phases of these elements, in the same method. Most of those were relaxed by a learned potential and then loosely by DFT, which in a few left the potential's cell as it was.", "In our tests the cohesive energies of 22 transition metals missed by 0.4 eV per atom on average, and a compound carries its elements' errors in proportion.", "The states at the Fermi level are averaged over about 0.1 eV.", "The formation energy is relative to hcp Mg, hcp Ru and diamond Si."], "structure": {"origin_choice": 2, "cell": {"a": 4.122, "c": 5.882}, "sites": [["Mg", "2c", 0.25, 0.25, 0.3244], ["Ru", "2a", 0.75, 0.25, 0], ["Si", "2c", 0.25, 0.25, 0.7958]], "relaxed_in": "r²SCAN", "before_relaxation": {"source": "a calculated one, made by putting other elements into a structure from the Materials Project or the Crystallography Open Database and relaxing it with the learned potential PET-OMat", "space_group": "P4/nmm", "origin_choice": 2, "cell": {"a": 4.166, "c": 5.851}, "sites": [["Mg", "2c", 0.25, 0.25, 0.3279], ["Ru", "2a", 0.75, 0.25, 0], ["Si", "2c", 0.25, 0.25, 0.7962]]}}, "values": {"formation_energy_eV_per_atom": -0.507, "energy_above_hull_meV_per_atom": 11, "cohesive_energy_eV_per_atom": 4.73, "band_gap_eV": 0.0, "states_at_fermi_level_per_eV_per_atom": 0.39, "unenhanced_sommerfeld_coefficient_mJ_per_K2_per_mol_of_atoms": 0.92, "density_g_per_cm3": 5.1, "volume_Å3_per_atom": 16.66, "magnetic_order": "none", "dimensions_of_bonding": 3, "is_polar": false, "nearest_neighbours_Å": {"Ru–Si": 2.39, "Mg–Si": 2.77}, "neighbours": {"Mg": "6 Si (1 at 2.77, 4 at 3.00 and 1 at 3.11 Å), 4 Ru at 2.81 Å and 4 Mg at 3.57 Å", "Ru": "4 Si at 2.39 Å, 4 Mg at 2.81 Å and 4 Ru at 2.91 Å", "Si": "4 Ru at 2.39 Å and 5 Mg (1 at 2.77 and 4 at 3.00 Å) [1 more Mg at 3.11 Å]"}, "shortest_distances_of_other_pairs_Å": {"Si–Si": 3.78}, "lowest_mixture_of_other_formulas": [{"formula": "MgRu6Si5", "space_group": "Immm", "share_of_atoms": 0.667, "formation_energy_eV_per_atom": -0.632, "structure_is_from": "Alexandria"}, {"formula": "Mg2Si", "space_group": "Fm-3m", "share_of_atoms": 0.167, "formation_energy_eV_per_atom": -0.204, "structure_is_from": "the Materials Project"}, {"formula": "Mg", "share_of_atoms": 0.167}], "energy_above_that_mixture_meV_per_atom": -52}, "notes_on_the_results": {"notes": ["The crystal lies 11 meV per atom above another structure of this formula, one from OQMD in space group Pnma. That structure has a formation energy of −0.518 eV per atom and 15.3 Å³ per atom, and is listed with 12 atoms in its primitive cell. On its own mesh of k-points, that structure's gap is zero in r²SCAN.", "No lower state came from starting with parallel spins."]}, "run_times": {"relaxation_and_ground_state": ["The learned potential PET-MAD, first guess at the structure, which DFT may not use (6 atoms): 14 s on 4 vCPUs (AMD EPYC).", "r²SCAN single point, 5 runs (6 atoms): from 3 s (288 k-points, light settings) to 6 s (864 k-points) on 4 vCPUs, summing to 23 s.", "r²SCAN relaxation (6 atoms, 392 k-points, 5 steps): 7 s on 16 vCPUs (AMD EPYC).", "r²SCAN single point with band energies (6 atoms, 490 k-points, bands at 207 k-points): 6 s on 16 vCPUs (AMD EPYC).", "Together these used 5.9 vCPU-minutes."]}}